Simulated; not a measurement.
{"formula": "Ba2Zn2Sb2O", "space_group": "P6_3/mmc", "property": "electric field gradients and quadrupole couplings", "method": {"name": "r²SCAN+rVV10", "program": "dft", "known_error": "In our tests on 74 crystals, 83 quadrupole couplings of various elements lay typically 10% from the measured ones, and within 25% four times in five, though small ones can be far off."}, "notes": ["The gradients are for atoms at rest. Vzz is the tensor's principal value of largest size. A coupling is the size of eQVzz/h, for the isotope's tabulated quadrupole moment Q (Stone, IAEA, INDC(NDS)-0833, 2021). A site's number counts its element's sites in the structure's order.", "Spin–orbit coupling is left out, which can move the gradients at and beside Sb. In our tests it moved some heavy elements' by next to nothing, and Bi's in Bi₂Se₃ by over half.", "The remaining notes are on the crystal's structure and ground state.", "The gap of an oxide of Zn, Cd, In or tetravalent Sn in r²SCAN+rVV10 is often half the real one.", "With spin–orbit coupling a gap in r²SCAN+rVV10 is usually too narrow, so it needn't be nearer the real one than the gap without."], "values": {"sites": {"Ba1": {"Vzz_1e21_V_per_m2": 0.196, "asymmetry": 0.0, "isotope": "137Ba", "quadrupole_coupling_size_MHz": 1.12, "highest_NQR_line_MHz": 0.559}, "Ba2": {"Vzz_1e21_V_per_m2": 17.6, "asymmetry": 0.0, "isotope": "137Ba", "quadrupole_coupling_size_MHz": 100, "highest_NQR_line_MHz": 50.2}, "Zn": {"Vzz_1e21_V_per_m2": -1.33, "asymmetry": 0.0, "isotope": "67Zn", "quadrupole_coupling_size_MHz": 3.94, "highest_NQR_line_MHz": 1.18}, "Sb": {"Vzz_1e21_V_per_m2": -19.2, "asymmetry": 0.0, "Vzz_axis": "along c", "isotope": "121Sb", "quadrupole_coupling_size_MHz": 252, "highest_NQR_line_MHz": 75.7}, "O": {"Vzz_1e21_V_per_m2": 9.95, "asymmetry": 0.0, "isotope": "17O", "quadrupole_coupling_size_MHz": 6.16, "highest_NQR_line_MHz": 1.85}}}, "structure": {"cell": {"a": 4.578, "c": 20.086}, "sites": [["Ba", "2a", 0, 0, 0], ["Ba", "2b", 0, 0, 0.25], ["Zn", "4f", "1/3", "2/3", 0.1493], ["Sb", "4f", "1/3", "2/3", 0.6134], ["O", "2c", "1/3", "2/3", 0.25]], "relaxed_in": "r²SCAN+rVV10", "starting_structure": "a calculated one from the Open Quantum Materials Database"}, "ground_state": {"method": "r²SCAN+rVV10", "program": "dft", "energy_above_hull_meV_per_atom": 0, "magnetic_order": "none"}, "notes_on_the_results": {"notes": ["By Löwdin's projections, Sb's p orbital along the axis of Vzz holds 1.46 electrons, and the two across it 1.38 each on average. These counts move charge from anions to cations, so they compare only between sites with like neighbours, and to about 0.03 electron. In our tests an imbalance of under 0.2 electron followed the gradient poorly."]}, "run_times": {"this_property": ["r²SCAN+rVV10 single point with electric field gradients (14 atoms, 128 k-points): 25 s on 4 vCPUs (AMD EPYC).", "r²SCAN+rVV10 single point (14 atoms, 128 k-points): 30 s on 4 vCPUs (AMD EPYC).", "Together these used 3.7 vCPU-minutes."]}}